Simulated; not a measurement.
{"material": "amorphous SiO₂/largely crystalline HfO₂ with an oxide layer of 75% Sm and 25% Ti", "family": "dipole layers between amorphous silica and largely crystalline hafnia", "design": {"dopant": "Ti", "codopant": "Sm", "share": 75}, "added_cations_1e14_per_cm2": {"Sm": 5.44, "Ti": 1.81}, "method": "Learned potentials made this structure. NEP89 quenched the two films, and PET-MAD relaxed them, and then, with every mass set to 25 u, melted the middle of the stack at 5000 K, held it at 3200 K for 4.5 ps, cooled it to 1400 K in 9 ps and then to 100 K, and relaxed it. r²SCAN in our DFT code at 500 eV (PAW, Γ point, dipole correction) then relaxed it for up to 12 steps, towards 0.12 eV/Å. Atoms tagged 0 stayed where the potentials put them, and those tagged 2 moved as one body. The undoped stacks' and crystalline oxides' values were calculated beforehand in our DFT code, with the same PAW files. A threshold shift is the vacuum step of a blank, which is the same stack with a layer of HfO₂, less this stack's. The learned potential is poor for open 4f shells, so it melted Y in place of Sm, and only the DFT relaxation tells the two apart. There Sm is trivalent, with its 4f electrons held in the core, so their levels are left out of the gap.", "check_against_measurements": "This method missed its check: for six elements, differences between mean shifts were 0.32 V off, where 0.25 was allowed and predicting no change gives 0.44. That supports a large change's direction, and not its size. The other quantities are unchecked. No measured shift was compared for Sm. Measured with Ti alone, in other stacks: about +0.25 V for 1 nm of its oxide (Maeng et al., Applied Physics Letters 96, 082905, 2010).", "limits": "There is no silicon channel, gate metal or fixed charge, and the layer was put at the interface by hand. The potentials have no explicit long-range electrostatics. PET-MAD's energies favour large dipoles more than r²SCAN's do, so it probably exaggerates differences between layers. The slab's free faces can set its gap. The melt's height is fixed by an assumed volume for each oxide, which the added thickness mostly repeats.", "note": "This is one small glass. Its step scatters from glass to glass by 0.6 to 1.2 V, depending on the layer, so only the mean of many is a prediction. A state's shares are as our DFT code divides it among the atoms, and another division would give other shares.", "caution": "Some of these results are doubtful; see the notes after them.", "zero_of_the_shifts": "The blank only adds HfO₂ to HfO₂, which should shift nothing, yet its vacuum step lies 0.26 ± 0.05 V from that of the stack with no layer, for an unknown cause. So the zero of these shifts is unsure by about that much, and those from the blank were mostly more negative than the measured ones.", "threshold_shift_of_all_cells_V": {"mean": -0.375, "standard_error": 0.073, "cells": 128, "mean_from_the_stack_with_no_layer": -0.11}, "r2SCAN": {"vacuum_step_hafnia_less_silica_eV": -1.658, "slab_gap_eV": 3.217, "highest_filled_state_shares": {"O": 0.95, "Si": 0.02, "Hf": 0.0, "Ti": 0.0, "Sm": 0.02}, "lowest_empty_state_shares": {"O": 0.2, "Si": 0.01, "Hf": 0.0, "Ti": 0.77, "Sm": 0.02}, "threshold_shift_V": 0.099, "largest_force_left_eV_per_angstrom": 0.435, "dopants": {"Sm": {"effective_coordination_number": 5.4, "oxygen_bond_angstrom": 2.31, "share_of_its_oxygens_on_Si": 0.56, "share_of_its_oxygens_on_Hf": 0.48}, "Ti": {"effective_coordination_number": 4.22, "oxygen_bond_angstrom": 1.867, "share_of_its_oxygens_on_Si": 0.62, "share_of_its_oxygens_on_Hf": 0.0}}, "Si_O_Si_bridges": 38, "oxygens_on_one_Si": 20, "O_O_bonds": 0}, "structure_from_the_learned_potentials": {"cell_angstrom": [10.5, 10.5, 29.0], "elements": "O O Si O O O O Si Si O O Si O O O Si O O Si Si Si O O Si O O O Si O O Si Si O O O O O Si Si O O O Si Si O O Si O O Si O O O O O O O O O Si O Si Si O O O O Si Si O O Si O Hf O Hf O Hf Hf O O Hf Hf O O O O Hf O O O O O O O Hf O Hf O Hf O Hf O O Hf O O Hf O O O Hf O Hf O O O O O Hf O O O Hf O O O O Hf Hf O Hf Hf Hf O O O Hf O O O O O Hf Ti Sm O Ti O O O Sm O Sm O Sm Sm O O O Sm O O O O", "tags": "011101000101001110010010000011001100010010101110111010100001101011110111112211121121222211222112111112122111222222221111121112121221121222211222111111111111111111111", "positions_angstrom": [[2.293, 9.936, 7.073], [7.762, 0.659, 10.055], [4.817, 9.658, 16.496], [2.917, 5.118, 10.744], [10.026, 10.475, 7.278], [8.858, 7.346, 14.648], [7.614, 9.796, 5.969], [3.198, 8.731, 6.478], [0.568, 2.601, 8.546], [10.327, 2.232, 14.136], [9.346, 1.275, 5.181], [3.876, 1.42, 10.949], [1.461, 1.271, 8.554], [9.196, 4.045, 5.312], [5.634, 6.823, 10.652], [6.551, 5.834, 9.716], [5.937, 8.51, 16.565], [6.15, 9.936, 8.125], [1.002, 10.329, 7.972], [5.936, 1.837, 15.338], [3.392, 6.002, 7.354], [3.493, 7.612, 7.631], [5.126, 0.422, 15.565], [0.441, 7.893, 5.678], [5.853, 1.203, 6.163], [0.282, 7.858, 7.32], [1.754, 5.787, 7.421], [6.083, 5.442, 6.62], [8.143, 6.272, 9.89], [4.302, 2.098, 12.368], [0.398, 6.431, 8.13], [9.341, 2.633, 6.102], [6.46, 4.355, 10.353], [3.696, 2.647, 9.898], [2.081, 8.043, 5.406], [0.166, 2.857, 7.004], [4.703, 9.292, 5.996], [3.036, 4.047, 9.528], [6.062, 10.117, 6.508], [10.09, 9.16, 5.097], [10.056, 5.023, 11.561], [6.029, 2.026, 8.624], [1.468, 5.689, 14.779], [9.2, 10.286, 5.873], [1.0, 9.508, 9.391], [1.453, 3.792, 9.17], [1.155, 10.128, 10.908], [9.614, 5.577, 7.534], [1.354, 8.996, 11.999], [5.472, 6.803, 12.319], [9.734, 2.404, 9.447], [6.267, 6.156, 8.063], [5.278, 5.278, 12.862], [4.55, 5.86, 6.153], [9.347, 7.458, 11.938], [10.116, 6.56, 5.166], [7.469, 5.895, 5.847], [5.995, 3.833, 6.624], [8.076, 2.392, 7.081], [6.292, 0.584, 9.321], [5.093, 0.458, 10.413], [9.087, 5.544, 5.958], [9.088, 1.471, 10.618], [3.85, 4.76, 8.324], [10.276, 0.497, 11.162], [7.022, 1.674, 14.19], [6.916, 7.311, 12.889], [9.452, 6.364, 10.781], [6.465, 2.39, 7.106], [8.677, 2.435, 11.881], [0.262, 6.572, 9.742], [8.371, 7.925, 13.202], [9.779, 5.031, 20.217], [6.871, 3.23, 18.437], [4.625, 0.503, 21.894], [8.117, 1.765, 23.473], [4.556, 3.901, 18.009], [2.406, 7.599, 17.543], [2.473, 2.994, 18.163], [6.363, 2.916, 23.902], [8.201, 4.246, 13.711], [6.544, 8.583, 18.483], [9.863, 4.35, 22.37], [7.952, 4.885, 17.946], [4.624, 5.753, 21.888], [9.87, 0.474, 23.847], [1.114, 0.508, 21.889], [4.619, 7.012, 23.47], [5.974, 6.943, 19.496], [3.277, 9.155, 16.216], [9.873, 8.166, 23.9], [8.12, 8.481, 22.086], [4.622, 8.48, 22.081], [6.367, 9.729, 20.248], [4.316, 7.806, 12.856], [4.618, 1.765, 23.473], [4.809, 10.044, 18.107], [4.422, 5.627, 19.42], [10.256, 10.263, 16.089], [1.126, 5.676, 19.67], [1.71, 6.338, 13.253], [1.115, 1.765, 23.471], [7.918, 10.088, 18.117], [1.114, 3.232, 22.08], [1.116, 7.016, 23.466], [8.552, 2.365, 19.045], [2.844, 4.464, 20.194], [8.039, 0.677, 19.78], [6.374, 0.474, 23.844], [4.617, 3.227, 22.078], [2.866, 5.723, 23.832], [9.87, 9.602, 22.373], [8.113, 5.758, 21.889], [2.866, 4.346, 22.367], [8.114, 3.231, 22.082], [1.109, 5.756, 21.886], [3.033, 1.735, 19.676], [2.839, 6.949, 19.49], [3.987, 6.301, 17.383], [1.644, 0.328, 16.349], [6.172, 1.738, 19.686], [2.867, 8.163, 23.898], [2.962, 9.758, 20.313], [4.609, 0.514, 19.863], [1.555, 9.519, 18.063], [6.368, 5.723, 23.846], [2.151, 0.28, 14.427], [6.367, 8.164, 23.903], [4.576, 4.77, 16.056], [6.373, 9.598, 22.375], [8.125, 0.507, 21.891], [1.369, 0.327, 19.732], [7.965, 5.852, 19.677], [6.366, 4.35, 22.372], [1.685, 7.05, 15.689], [9.865, 2.917, 23.9], [2.867, 0.474, 23.84], [8.119, 7.013, 23.474], [2.866, 2.914, 23.898], [6.368, 4.511, 20.119], [9.929, 10.083, 20.027], [1.119, 8.482, 22.076], [9.864, 5.724, 23.842], [2.87, 9.598, 22.373], [9.77, 3.578, 13.127], [2.542, 8.549, 13.646], [0.563, 7.112, 18.302], [1.462, 5.202, 11.804], [1.427, 3.656, 12.628], [0.049, 4.932, 14.799], [6.626, 2.296, 16.725], [8.41, 5.491, 15.523], [6.28, 5.429, 15.754], [2.755, 2.417, 14.02], [0.996, 1.527, 18.184], [8.937, 0.595, 14.386], [6.348, 3.522, 12.376], [4.836, 2.982, 14.939], [8.306, 7.565, 18.668], [1.319, 4.527, 18.072], [9.82, 8.953, 17.876], [8.415, 9.52, 13.22], [2.473, 0.627, 11.101], [2.742, 4.697, 15.061], [2.632, 2.136, 16.355]]}, "structure_after_r2SCAN": {"cell_angstrom": [10.5, 10.5, 29.0], "elements": "O O Si O O O O Si Si O O Si O O O Si O O Si Si Si O O Si O O O Si O O Si Si O O O O O Si Si O O O Si Si O O Si O O Si O O O O O O O O O Si O Si Si O O O O Si Si O O Si O Hf O Hf O Hf Hf O O Hf Hf O O O O Hf O O O O O O O Hf O Hf O Hf O Hf O O Hf O O Hf O O O Hf O Hf O O O O O Hf O O O Hf O O O O Hf Hf O Hf Hf Hf O O O Hf O O O O O Hf Ti Sm O Ti O O O Sm O Sm O Sm Sm O O O Sm O O O O", "tags": "011101000101001110010010000011001100010010101110111010100001101011110111112211121121222211222112111112122111222222221111121112121221121222211222111111111111111111111", "positions_angstrom": [[2.293, 9.936, 7.073], [7.743, 0.597, 9.995], [4.53, 9.36, 15.927], [3.027, 4.991, 10.722], [10.026, 10.475, 7.278], [8.802, 7.394, 14.782], [7.614, 9.796, 5.969], [3.198, 8.731, 6.478], [0.568, 2.601, 8.546], [10.437, 2.249, 13.924], [9.346, 1.275, 5.181], [3.794, 1.315, 10.785], [1.461, 1.271, 8.554], [9.196, 4.045, 5.312], [5.615, 6.73, 10.725], [6.556, 5.86, 9.699], [5.636, 8.204, 15.881], [6.15, 9.936, 8.125], [1.002, 10.329, 7.972], [5.636, 1.534, 14.914], [3.392, 6.002, 7.354], [3.493, 7.612, 7.631], [4.742, 0.161, 15.014], [0.441, 7.893, 5.678], [5.853, 1.203, 6.163], [0.282, 7.858, 7.32], [1.754, 5.787, 7.421], [6.083, 5.442, 6.62], [8.096, 6.457, 9.853], [4.187, 2.059, 12.149], [0.398, 6.431, 8.13], [9.341, 2.633, 6.102], [6.527, 4.356, 10.248], [3.625, 2.5, 9.68], [2.081, 8.043, 5.406], [0.166, 2.857, 7.004], [4.703, 9.292, 5.996], [3.064, 3.973, 9.476], [6.062, 10.117, 6.508], [10.09, 9.16, 5.097], [9.842, 4.906, 11.378], [6.029, 2.026, 8.624], [1.295, 5.563, 14.4], [9.2, 10.286, 5.873], [0.939, 9.464, 9.326], [1.424, 3.813, 9.21], [1.07, 10.033, 10.844], [9.614, 5.577, 7.534], [1.202, 8.799, 11.792], [5.453, 6.627, 12.382], [9.73, 2.362, 9.422], [6.267, 6.156, 8.063], [5.057, 5.148, 12.94], [4.55, 5.86, 6.153], [9.351, 7.302, 12.062], [10.116, 6.56, 5.166], [7.469, 5.895, 5.847], [5.995, 3.833, 6.624], [8.076, 2.392, 7.081], [6.269, 0.566, 9.294], [5.035, 0.364, 10.326], [9.087, 5.544, 5.958], [9.054, 1.409, 10.536], [3.85, 4.76, 8.324], [10.191, 0.4, 11.151], [6.668, 1.449, 13.71], [6.98, 6.805, 12.995], [9.372, 6.348, 10.777], [6.465, 2.39, 7.106], [8.617, 2.289, 11.822], [0.255, 6.52, 9.762], [8.273, 7.737, 13.239], [9.471, 4.617, 19.683], [6.623, 2.69, 18.015], [4.3, 0.034, 21.331], [7.792, 1.296, 22.91], [4.27, 3.65, 17.503], [2.145, 7.376, 17.237], [2.222, 2.677, 17.781], [6.038, 2.447, 23.338], [8.06, 3.919, 13.694], [6.227, 8.076, 17.815], [9.538, 3.881, 21.807], [7.764, 4.263, 17.54], [4.299, 5.284, 21.325], [9.545, 0.005, 23.284], [0.788, 0.039, 21.326], [4.294, 6.543, 22.907], [5.742, 6.517, 19.034], [2.97, 8.909, 15.78], [9.547, 7.696, 23.337], [7.795, 8.012, 21.523], [4.296, 8.01, 21.518], [6.062, 9.201, 19.665], [4.442, 7.76, 12.893], [4.292, 1.296, 22.91], [4.58, 9.623, 17.552], [4.148, 5.254, 18.958], [9.938, 10.233, 15.508], [0.797, 5.274, 19.124], [1.594, 6.167, 12.883], [0.789, 1.296, 22.908], [7.628, 9.518, 17.54], [0.789, 2.763, 21.517], [0.791, 6.547, 22.903], [8.279, 1.788, 18.573], [2.528, 4.009, 19.632], [7.753, 0.072, 19.226], [6.048, 0.006, 23.281], [4.292, 2.758, 21.515], [2.541, 5.254, 23.269], [9.544, 9.133, 21.81], [7.787, 5.289, 21.326], [2.54, 3.877, 21.804], [7.789, 2.762, 21.519], [0.783, 5.287, 21.323], [2.755, 1.277, 19.179], [2.532, 6.531, 19.091], [3.767, 6.128, 16.984], [1.324, 0.144, 15.905], [5.862, 1.239, 19.218], [2.542, 7.694, 23.335], [2.602, 9.281, 19.708], [4.286, 0.037, 19.315], [1.108, 9.208, 17.464], [6.042, 5.254, 23.283], [1.866, 0.074, 14.02], [6.042, 7.696, 23.34], [4.374, 4.632, 15.608], [6.047, 9.129, 21.812], [7.8, 0.038, 21.328], [0.979, -0.107, 19.178], [7.649, 5.411, 19.126], [6.04, 3.881, 21.809], [1.433, 6.89, 15.341], [9.539, 2.448, 23.337], [2.542, 0.004, 23.277], [7.793, 6.544, 22.911], [2.541, 2.445, 23.335], [6.079, 4.062, 19.6], [9.596, 9.617, 19.584], [0.794, 8.013, 21.513], [9.538, 5.255, 23.279], [2.545, 9.129, 21.81], [9.706, 3.59, 13.003], [2.462, 8.36, 13.45], [0.298, 6.758, 17.831], [1.347, 5.071, 11.407], [1.242, 3.528, 12.184], [-0.164, 4.91, 14.36], [6.397, 1.751, 16.311], [8.228, 5.261, 15.496], [6.092, 5.337, 15.593], [2.463, 2.239, 13.67], [0.693, 1.249, 17.764], [8.773, 0.658, 13.744], [6.211, 3.385, 12.256], [4.65, 2.81, 14.664], [7.919, 6.909, 17.721], [0.99, 4.153, 17.534], [9.435, 8.39, 16.733], [8.013, 9.278, 13.077], [2.396, 0.521, 11.032], [2.483, 4.518, 14.717], [2.434, 1.855, 15.984]]}, "notes_on_the_results": {"known_limit": "Where our DFT code holds a lanthanide's 4f shell in the core, it uses pslibrary's PAW files with an added f projector. That projector was set by agreement with VASP, so a repeat in VASP isn't wholly independent. "}, "run_times": ["melt and quench of 2 cells with the learned potential PET-MAD, 64 runs (165 atoms): 2,816 to 5,030 s each on 4 vCPUs (AMD EPYC, Intel Xeon).", "r²SCAN relaxation in our DFT code, 128 runs (165 atoms): 167 to 1,316 s each on 16 vCPUs (AMD EPYC, Intel Xeon).", "HSE06 single point in our DFT code, 4 runs (165 atoms): 504 to 948 s each on 16 vCPUs (AMD EPYC, Intel Xeon)."]}